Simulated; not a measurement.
{"formula": "ZnMn2F6", "space_group": "P4_2/mnm", "property": "magnetic ground state among collinear orders", "method": {"name": "r²SCAN+U (U = 1.7 eV on Mn)", "program": "dft", "known_error": "On oxides and halides with a U in our tests, it told rightly whether a magnet has a net moment or is an antiferromagnet in 158 of 184, missed measured ordered moments by 0.3 μB on average, and gave an order to 10 of 11 that really have none. Its competing phases and elements may have used one too. Put on one zero, their energies agreed within 0.13 meV per atom in nine of ten, but about one magnetic run in fifty ended in another state."}, "notes": ["The moments are spins alone, and a site's is that within a sphere whose radius is about 0.4 of its atom's shortest bond.", "In our tests on five chlorides and bromides, the gap in r²SCAN with a U was up to 1.5 eV too narrow. We have tested no fluoride, whose gap may be several eV too narrow."], "caution": "Some of these results are doubtful; see the notes after them.", "structure": {"cell": {"a": 4.827, "c": 9.751}, "sites": [["Zn", "2a", 0, 0, 0], ["Mn", "4e", 0, 0, 0.3337], ["F", "4f", 0.2968, 0.2968, 0], ["F", "8j", 0.3077, 0.3077, 0.3392]], "relaxed_in": "r²SCAN+U (U = 1.7 eV on Mn)", "starting_structure": "a calculated one from the Alexandria database"}, "values": {"magnetic_order": "antiferromagnetic", "kind_of_order_is_decided_in_this_method": true, "net_moment_μB_per_formula_unit": 0.0, "site_moments_μB": {"Mn": [4.26, -4.26]}, "list_of_orders": [{"order": "the ground state's order (spins opposed in all of the Mn–Mn pairs at 3.24 Å and all at 3.78 Å)", "energy_meV_per_magnetic_atom": -7.7}, {"order": "spins opposed in none of the Mn–Mn pairs at 3.24 Å and all at 3.78 Å", "energy_meV_per_magnetic_atom": -7.7}, {"order": "spins opposed in none of the Mn–Mn pairs at 3.24 Å, half at 3.78 Å and all at 4.83 Å", "energy_meV_per_magnetic_atom": -4.4}, {"order": "spins opposed in none of the Mn–Mn pairs at 3.24 Å, half at 3.78 Å and half at 4.83 Å", "energy_meV_per_magnetic_atom": -4.4}, {"order": "parallel spins", "energy_meV_per_magnetic_atom": 0}]}, "ground_state": {"method": "r²SCAN+U", "program": "dft", "energy_above_hull_meV_per_atom": 3}, "notes_on_the_results": {"notes": ["By their coarse meshes of k-points, the list's energies can be several meV off.", "Spins are opposed in all of the Mn–Mn pairs at 3.24 Å and in all at 3.78 Å. The spins form alternating (001) layers, 1.6 to 3.2 Å apart.", "This is the lowest state found from 14 collinear starts. The list's distances and energies, per Mn, are from rougher runs with fewer k-points, on the structure relaxed from parallel spins. With the full k-points, and relaxed only where that promised a gain, this state lies 7.7 meV per Mn below parallel spins. Relaxing this order promised next to no gain, so its structure is the one to which the parallel start relaxed. The list leaves out further states, from −3.9 up."]}}